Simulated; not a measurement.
{"formula": "SrZrO3", "space_group": "Pnma", "property": "point defect", "of": {"defect": "O vacancy", "site": ["O", "4c", 0.4814, 0.25, 0.5744]}, "method": {"name": "DD-RSH-CAM supercell at one k-point, with the atoms relaxed from where r²SCAN left them after a search in PBEsol, and corrected for its size, with r²SCAN's changes of energy in a larger supercell of 200 atoms", "program": "VASP 6.6.1, with our DFT code for the band gap and the permittivities, and pydefect 0.10.1 for the correction", "known_error": "Seven anion vacancies' levels were 0.2 eV from measured ones on average; those tests had no larger supercell and no relaxation in the hybrid."}, "notes": ["An element's sites are numbered in the order in which the structure lists them.", "The remaining notes are on the crystal's structure and ground state.", "The gap in r²SCAN is typically 20 to 30% too narrow, by our tests."], "caution": "Some of these results are doubtful; see the notes after them.", "values": {"host_band_gap_eV": 6.59, "stable_charges": [2, 1, 0], "further_charges_may_be_stable": true, "transition_levels": [{"charges": "+2/+1", "above_valence_band_eV": 4.37, "below_conduction_band_eV": 2.22}, {"charges": "+1/0", "above_valence_band_eV": 5.32, "below_conduction_band_eV": 1.27}], "capture_of_a_carrier": {"charge_before": 1, "captures": "hole", "zero_phonon_line_eV": 4.37, "relaxation_energy_eV": 1.08, "mean_phonon_energy_meV": 57, "huang_rhys_factor": 18.8, "classical_barrier_to_nonradiative_capture_eV": 2.52, "emission_peak_if_radiative_eV": 3.3, "emission_width_at_300_K_eV": 0.65}}, "structure": {"cell": {"a": 5.839, "b": 8.209, "c": 5.794}, "sites": [["Sr", "4c", 0.0303, 0.25, 0.4933], ["Zr", "4a", 0, 0, 0], ["O", "4c", 0.4814, 0.25, 0.5744], ["O", "8d", 0.2147, 0.5393, 0.7145]], "relaxed_in": "r²SCAN", "starting_structure": "a measured one from the Crystallography Open Database"}, "ground_state": {"method": "r²SCAN", "program": "our DFT code", "energy_above_hull_meV_per_atom": 0, "magnetic_order": "none"}, "notes_on_the_results": {"notes": ["Charges from +2 to 0 were calculated, in a supercell of 80 atoms whose images lie 11.6 Å apart. There, at one mean-value k-point, away from Γ, VASP relaxed ten defect structures with PBEsol, and then, with r²SCAN, the best at each charge that the defect held. A relaxation stops, often at its first step in the second functional, once it is predicted to gain under 4 meV more in the first or 8 meV in the second, and that gain is counted. One that runs out of steps may have up to 50 meV left. The size correction (after Kumagai and Oba) uses a static permittivity of 33 to 38 by axis. Each of two sites of O had its own search through the charges. The numbers here are for the site O1, on which the defect costs least in r²SCAN, to within 0.1 eV, in mid-gap.", "VASP then relaxed the perfect cell and three of the defect's structures in DD-RSH-CAM, on the same lattice. The perfect cell's atoms moved by up to 0.03 Å, which gained 0.08 eV, and the defect's structures were given the same moves beforehand. The valence-band top is the perfect cell's highest level, moved by r²SCAN's step from its k-point to the true top. The gap of 6.59 eV is DD-RSH-CAM's by our DFT code on r²SCAN's structure, less the 0.01 eV by which relaxing narrowed it at the cell's k-point. DD-RSH-CAM's share of exact exchange falls from 100% at short range to 24% at long range, which is the inverse of the crystal's electronic permittivity, and is half way between at 0.3 Å. Where a band edge is made of d levels whose shell isn't full, DD-RSH-CAM's gap can be far too wide: by 1 to 3 eV in the monoxides from MnO to NiO (Liu et al., 2020, J. Phys.: Condens. Matter 32, 015502). In our tests it is 0.7 eV too wide in TiO₂, whose shell is empty, and in LiCoO₂, whose cobalt has no moment, it is 6.5 eV where HSE06 gives 4.2.", "With r²SCAN, VASP also relaxed the states that are stable or nearly so in a larger supercell, of 200 atoms whose images lie 15.4 Å apart, and corrected them likewise. That changed their energies by −0.10 eV at +2, −0.01 eV at +1 and +0.06 eV at 0. DD-RSH-CAM wasn't run in that cell, and its energies at those charges are given the same changes.", "As the Fermi level rises through the gap, the defect's charge goes from +2 to +1, then 0. (+2/+1) lies 4.37 eV above the valence-band top and 2.22 eV below the conduction-band bottom. (+1/0) lies 5.32 eV above the valence-band top and 1.27 eV below the conduction-band bottom. No negative state was found to be stable in the gap.", "Counting from the valence-band top, the study from r²SCAN's energies, in HSE06's gap of 5.3 eV, has (+2/+1) at 3.60 eV; (+1/0) at 4.55 eV. That puts (+2/+1) 1.71 eV and (+1/0) 0.76 eV below HSE06's conduction-band bottom.", "At a charge of +2, its 2 nearest Zr (at first 2.09 Å away) move about 0.25 Å outwards, and its nearest Sr (at first 2.54 Å away) moves about 0.2 Å outwards. At a charge of +1, with one unpaired electron and 50% of the atoms' spin on two Zr and one Sr, its 2 nearest Zr (at first 2.09 Å away) move about 0.15 Å outwards, and its nearest Sr (at first 2.54 Å away) moves about 0.1 Å outwards. At a charge of 0, its 2 nearest Zr (at first 2.09 Å away) move about 0.05 Å outwards, and its nearest Sr (at first 2.54 Å away) moves about 0.05 Å outwards.", "The defect's own relaxation in DD-RSH-CAM gained 0.02 eV at +2, 0.04 eV at +1 and 0.03 eV at 0.", "At a charge of +1 the defect can capture a hole from the valence-band top, which frees 4.37 eV. The atoms then move, by 2.5 amu^½ Å in mass-weighted distance, and give 1.08 eV to phonons, so the emission peaks at 3.30 eV. Of that relaxation, 0.35 eV is the correction for the cell's size, mostly for the ions' polarisation beyond it. The motion and its forces are only those within the cell. By the forces that set off that motion, the phonons' mean energy is 57 meV, and so the Huang–Rhys factor is 19. That makes the band 0.58 eV wide at half its height in the cold, and 0.65 eV at 300 K. The two states' parabolas cross 2.5 eV up, which is the classical barrier to capture without light. Any error in DD-RSH-CAM's gap passes into these energies. Stiff modes rule the phonons' mean energy, so the Huang–Rhys factor is a lower bound. This hybrid's light wasn't checked against measurement.", "No run was made at a negative charge, since the search stops where PBEsol shows no level of the defect's own for more electrons, so such a state isn't ruled out.", "The levels on the other site are only for information, and are from r²SCAN's energies in the first supercell, counted from HSE06's valence-band top. On O2 it costs 0.02 eV more in mid-gap, and has (+2/+1) at 3.54 eV; (+1/0) at 4.50 eV."]}, "run_times": {"this_property": ["Our DFT code, r²SCAN DFPT permittivity and Born charges with their ground state (20 atoms, 36 k-points, further k-points of its own for the field's response): 1.8 min on 4 vCPUs (Intel Xeon).", "Our DFT code, RPA@r²SCAN dielectric matrix at one q-point with its ground state (20 atoms, 2 k-points, 1,159 empty bands, 150 eV screening cutoff): 16 s on 16 vCPUs (AMD EPYC).", "Our DFT code, DD-RSH-CAM single point (20 atoms, 24 k-points): 35 s on 16 vCPUs (AMD EPYC).", "Our DFT code, DD-RSH-CAM's screened stand-in single point with band energies (20 atoms, 24 k-points, bands at 7 k-points): 96 s on 16 vCPUs (AMD EPYC).", "Our DFT code, r²SCAN single point (20 atoms, 36 k-points): 6 s on 4 vCPUs (Intel Xeon 6975P-C).", "Our DFT code, HSE06 single point with band energies (20 atoms, 24 k-points, bands at 7 k-points): 3.4 min on 16 vCPUs (Intel Xeon).", "Our DFT code, r²SCAN single point with band energies (20 atoms, 64 k-points, bands at 4 k-points): 8 s on 4 vCPUs (AMD EPYC 9R45).", "Our DFT code, r²SCAN DFPT Γ-point phonons, permittivity and Born charges with their ground state (20 atoms, 36 k-points, further k-points of its own for the field's response): 36 s on 16 vCPUs (Intel Xeon).", "pydefect, finite-size charge corrections, 16 runs: 2 to 3 s each on 4 vCPUs, summing to 38 s.", "Its runs, timed or not, include those on the perfect crystal, and the semilocal search for the defect's structures."]}}